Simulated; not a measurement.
{"formula": "Hf3ZnO", "space_group": "Cmcm", "property": "optical response and colour of a metal", "method": {"name": "r²SCAN", "program": "dft", "known_error": "In our tests on 21 metals, its reflectance near 633 nm missed the measured one by 4 percentage points in the median, but by 19 to 28 in copper, TiN and AuAl₂, and in an earlier test by 38 in VN."}, "notes": ["The spectrum is that of independent particles, without local fields or spin–orbit coupling. The free electrons' damping isn't calculated, but taken as 0.1 eV. The transitions between bands are smeared by 0.1 eV, and their lifetimes, which would smooth peaks and dips, are left out.", "A reflectance is a flat surface's at normal incidence, and the colour is that of its mirror reflection in daylight. They and ε are means over polarisations. The film is free-standing and has that mean ε, and the sunlight is AM1.5G. The sphere is far smaller than the wavelength, and a value for a range is a mean over photon energy.", "The lowest plasmon is taken as the first energy at which ε₁ rises through zero with an ε₂ under 2, or under 5 if that zero is sharp. The strongest peak of energy loss can lie far higher. Over 8 eV ε₁ often grazes zero, so the plasmon can be many eV wide, and another zero could have counted. Its energy hasn't been tested against measurement."], "structure": {"cell": {"a": 3.351, "b": 11.059, "c": 8.729}, "sites": [["Hf", "4c", 0, 0.0513, 0.25], ["Hf", "8f", 0, 0.3671, 0.0456], ["Zn", "4c", 0, 0.749, 0.25], ["O", "4a", 0, 0, 0]], "relaxed_in": "r²SCAN", "starting_structure": "a calculated one from the Alexandria database"}, "values": {"unscreened_plasma_energy_of_free_electrons_eV": 3.81, "least_unscreened_plasma_energy_over_polarisations_eV": 2.24, "polarisation_of_plasmon_and_onset": "along a", "lowest_plasmon_eV": 16.23, "interband_onset_eV": null, "reflectance_percent": {"450 nm": 47, "550 nm": 47, "633 nm": 48, "650 nm": 49}, "permittivity_at_633_nm": {"ε1": 2.7, "ε2": 17}, "interband_ε2": {"0.5 eV": 35, "0.75 eV": 24, "1 eV": 21, "1.25 eV": 21, "1.5 eV": 22, "2 eV": 16, "3 eV": 13, "5 eV": 6.2}, "colour_CIELAB": {"L*": 74, "a*": 1, "b*": 0, "C*": 1}, "sunlight_absorbed_by_an_opaque_piece_percent": 47, "daylight_through_a_10_nm_film_percent": 28, "width_of_hyperbolic_range_eV": 0.0, "absorption_of_a_small_sphere_in_water_um2_per_um3": {"400 to 700 nm": 16, "700 to 1350 nm": 6.5}, "mean_interband_ε2_from_800_to_2500_nm": 23}, "ground_state": {"method": "r²SCAN", "program": "dft", "energy_above_hull_meV_per_atom": 40, "magnetic_order": "none"}, "notes_on_the_results": {"notes": ["The free electrons' plasma energy is 3.81 eV (5.4 along a, 2.2 along b and 3.1 along c). The plasmon is given for light polarised along a, where the crystal conducts best. That polarisation's ε₁ first rises through zero at 1.54 eV, but with an ε₂ of 13 that is too damped to count as a plasmon. The lowest zero that is sharp, or has little loss, is the plasmon at 16.23 eV.", "For light polarised along a, the ε₂ of the transitions between bands is already over 1 at 0.3 eV, the lowest energy that is looked at, so no onset is given. A clear window, in which it stays under 1 just above the plasmon, is looked for only where the plasmon lies under 5 eV.", "At 633 nm, depending on the polarisation, it reflects 44% along a, 50% along b and 50% along c, a contrast of 6 points.", "The absorption of a small sphere of it in water has no strong, clear peak between 0.5 and 5 eV, but rises to 65 μm² per μm³ by 5 eV. The sphere's plasmon needs ε₁ near −3.5 and a small ε₂.", "From 4.84 eV to 6.88 eV, ε₁ is negative for one polarisation and positive for another, and that is the widest of several such stretches. But to count as hyperbolic it has to be larger in size than ε₂ in both, and no such range is 0.05 eV wide. Within that stretch it comes nearest at 6.57 eV, where ε is 0.74 + 4.5i along a, −0.90 + 5.5i along b and 0.50 + 6.8i along c."]}, "run_times": {"this_property": ["r²SCAN single point with independent-particle optics (10 atoms, 432 k-points, 216-point k-mesh for the optics, 177 bands, k·p interpolation between the k-points): 2.2 min on 4 vCPUs (AMD EPYC)."]}}